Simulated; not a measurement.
{"film": "amorphous Ga–Zn oxide (Ga:Zn = 1:5)", "defect": "one H in an oxygen vacancy", "method": "Plane-wave PAW DFT in VASP 6.6.1, with the potentials In_d, Ga_d_GW, Zn, O and H, at 450 eV, in a periodic amorphous cell of about 72 metal atoms, made self-consistent at the one k-point (¼, ¼, ¼). Each run begins with a rough one in PBEsol, which in a charged cell gives a BRMIX warning, as it starts from neutral atoms. Every run is a single point at a structure that r²SCAN relaxed in our DFT code, in a cell that a learned potential had quenched. A defect's structure is a minimum from a search about one site. It needn't be the lowest there, nor its charge the stable one. The cell has one defect for about 100 O, and a uniform background cancels any charge. Its O are matched to the perfect film's by the least movement, which also names any vacant site, and a distance from the defect is from the nearest of that site and its H. r²SCAN and LAK are meta-GGAs, and HSE06 is a screened hybrid. A hyperfine coupling, as ESR or ENDOR sees it, is between the cell's one unpaired electron and a nucleus, with the atoms at rest, scalar relativity and no spin–orbit coupling. It has an isotropic (Fermi contact) part and a dipolar one, and its principal values include both. The core's polarisation is included for O, and left out for the metals. The nuclear g-factors are 5.586 for ¹H, −0.758 for ¹⁷O, 1.231 for ¹¹⁵In, 1.344 for ⁶⁹Ga and 0.350 for ⁶⁷Zn, from PySCF's table. An atom's spin is that within its own sphere, so the atoms' spins add up to less than one, and H's small sphere holds only about 37% of a neutral H atom's. The spread is the share of the atoms over which the spin lies, by the participation ratio of their spins' sizes. The pattern's standard deviation is that in field of all the ESR lines together, resolved splittings included, from the couplings of all the cell's In, Ga and H, taken as those isotopes, over all directions, at a g of 2 and in a much greater field. It isn't one line's width, and where one nucleus gives most of it, ESR may see separate lines. In, Ga and Zn count as bonded to O within 2.65, 2.35 and 2.5 Å, and to H within 2.45, 2.2 and 2.25, and H to O within 1.3.", "film's_making": "The film is modelled by 7 cubic, periodic and stoichiometric cells of 150 atoms, with no surface and no hydrogen of their own. A learned potential cooled each from a melt, at 30 K/ps from 1,900 to 700 K, at no pressure. Most compositions were cooled more slowly, but those like this one then tend to crystallise. 1 more of this film's cells was dropped for beginning to crystallise. r²SCAN relaxed the cells to zero pressure, though a cube keeps a shear stress of about 1 GPa, and aged them: it put a vacancy (neutral, and +2) or a proton at each O, or a hydride beside each metal atom, relaxed, undid that and relaxed again, and kept any form that was over 0.04 eV lower with no O–O or metal–metal bond. A wider search can still find lower ones. A sputtered or ALD film isn't made so, and its structure may differ.", "known_errors": "Such a form is almost never the stable one, and many sites have none. Of about 2,100, 99% lay over the mean of the two neighbouring charges in HSE06, and a neutral H atom by 1.7 to 3.2 eV. In eight small radicals in r²SCAN, each element's largest principal values were on average within 3% of those of PySCF with all electrons. In another, whose spin lies in a p orbital of O, r²SCAN's isotropic part there was 50% too large, and HSE06's 4%. At a Zn with spin in its d shell, the core's term that is left out can exceed the isotropic coupling. In six defects' cells in r²SCAN, four k-points moved the largest isotropic coupling by at most 3%, though in three the gap closed, so a larger cell, which wasn't tried, might not hold the electron so. LAK's and HSE06's values are at r²SCAN's structure, and would differ at their own. No second code has repeated a film.", "lab_check": "Against the largest principal values at ten nuclei, of interstitial Zn in ZnSe, H in CaF₂, muonium in MgO and the radicals ZnH, GaO and InO, HSE06's median miss was 5%, with eight within 30%, which passes our bars of 15% and three quarters. r²SCAN's was 5%, and LAK's 6%. But the only Ga and In among them, in GaO and InO, were 46 and 68% too small in HSE06, 30 and 44% in r²SCAN, and 10 and 12% in LAK. We found no measured coupling of a vacancy, or in a film.", "series": "Hyperfine couplings: single H atoms in oxygen vacancies in amorphous Ga–Zn oxide (Ga:Zn = 1:5)", "cell": {"name": "cell 5, site 116", "atoms_with_no_defect": "Ga12 Zn60 O78", "side_Å": 12.34, "film's_density_g/cm³": 5.27}, "charge": "0", "hydrogen_is": "H on metal", "metals_about_the_vacant_site_in_the_perfect_film": "GaZn3", "atoms_within_4_Å_of_the_defect_or_described_below,_by_their_numbers_in_this_cell,_xyz_in_Å": "the vacant site: 0.60 -0.04 -0.20; H 149: 0.00 0.00 0.00; Ga 1: -0.04 -1.60 0.00; Zn 21: 0.65 1.00 1.78; O 96: 1.69 -0.51 -2.02; Zn 68: 0.07 2.02 -0.97; O 126: -1.31 0.94 2.03; O 141: 1.52 -2.51 0.21; Zn 49: 2.79 -1.44 -0.84; O 146: 0.76 2.60 0.67; O 78: -1.26 -2.20 1.28; O 122: -0.90 -2.22 -1.58; O 136: 1.98 -0.23 2.48; Zn 25: -2.44 -0.65 1.70; O 98: -1.83 2.52 -0.77; Zn 60: 0.45 -1.72 -2.99; O 108: 0.24 1.97 -2.82; O 102: -3.44 -0.38 -0.05; O 114: 3.97 -0.57 0.42; Zn 24: 1.60 0.72 -3.47; Zn 23: -2.77 -1.52 -1.51; Zn 28: -1.99 2.64 1.23; Zn 34: -3.12 1.14 -1.21; Zn 57: 4.11 1.36 0.52; O 104: -2.70 -0.05 -2.77; Zn 66: -1.27 0.94 -3.66; Ga 8: 3.09 -3.27 -2.55; Zn 44: 0.64 -4.42 -4.69; Ga 9: 4.05 -3.90 -5.64; O 80: 3.70 -4.82 -1.82", "about_this_form": ["In r²SCAN this form's highest filled level lies over the conduction edge or within 0.3 eV of it, so in a larger cell the band may take its electrons."], "electrons": "one more than O²⁻, OH⁻, H⁻ and H₂ need", "spin's_spread": {"r²SCAN": 0.046, "LAK": 0.046, "HSE06": 0.04}, "atom_with_the_most_spin_in_its_sphere": {"r²SCAN": "Ga 8", "LAK": "Ga 8", "HSE06": "Ga 8"}, "nuclei,_which_are_any_H_and_the_atoms_with_the_most_spin_or_contact_density": [{"nucleus": "¹H of atom 149", "neighbours_(and_how_many_O_each_metal_has)": "Ga at 1.60 Å (3 O), Zn at 2.14 Å (4 O), Zn at 2.25 Å (3 O); nearest O at 2.59 and 2.68 Å", "spin_in_s,_p_and_d": {"r²SCAN": "0.003 0.000 0.000", "LAK": "0.002 0.000 0.000", "HSE06": "0.002 0.000 0.000"}, "isotropic_coupling_MHz": {"r²SCAN": 10.2, "LAK": 8.6, "HSE06": 6.9}, "principal_values_MHz": {"r²SCAN": [9.3, 9.6, 11.8], "LAK": [7.6, 7.9, 10.2], "HSE06": [6.0, 6.3, 8.6]}}, {"nucleus": "⁶⁹Ga of atom 8", "neighbours": "O at 1.82, 1.83 and 1.91 Å; nearest metal Zn at 2.52 Å", "from_the_defect_Å": 4.7, "in_the_perfect_film": "O at 1.82, 1.83, 1.90 and 1.92 Å; nearest metal Zn at 2.81 Å", "moved_from_there_Å": 0.26, "spin_in_s,_p_and_d": {"r²SCAN": "0.087 0.103 0.011", "LAK": "0.094 0.109 0.010", "HSE06": "0.098 0.115 0.013"}, "isotropic_coupling_MHz": {"r²SCAN": 1673, "LAK": 1793, "HSE06": 1846}, "principal_values_MHz": {"r²SCAN": [1603, 1606, 1809], "LAK": [1716, 1718, 1944], "HSE06": [1770, 1771, 1997]}}, {"nucleus": "⁶⁷Zn of atom 49", "neighbours": "O at 1.86, 1.93 and 1.96 Å; nearest metal Ga at 2.52 Å", "from_the_defect_Å": 2.68, "in_the_perfect_film": "O at 1.90, 1.93, 2.01 and 2.03 Å; nearest metal Ga at 2.63 Å", "moved_from_there_Å": 0.71, "spin_in_s,_p_and_d": {"r²SCAN": "0.028 0.051 0.027", "LAK": "0.029 0.054 0.023", "HSE06": "0.032 0.056 0.024"}, "isotropic_coupling_MHz": {"r²SCAN": 121, "LAK": 121, "HSE06": 134}, "principal_values_MHz": {"r²SCAN": [107, 111, 145], "LAK": [106, 110, 146], "HSE06": [119, 123, 159]}}, {"nucleus": "¹⁷O of atom 96", "neighbours_(and_how_many_O_each_metal_has)": "Zn at 1.86 Å (3 O), Zn at 1.91 Å (4 O), Zn at 1.97 Å (4 O)", "from_the_defect_Å": 2.17, "in_the_perfect_film": "Ga at 1.92 Å (4 O), Zn at 1.93 Å (4 O), Zn at 2.10 Å (4 O), Zn at 2.13 Å (4 O)", "moved_from_there_Å": 1.08, "spin_in_s,_p_and_d": {"r²SCAN": "0.005 0.106 0.000", "LAK": "0.005 0.101 0.000", "HSE06": "0.005 0.098 0.000"}, "isotropic_coupling_MHz": {"r²SCAN": -37.6, "HSE06": -34.4}, "principal_values_MHz": {"r²SCAN": [-17.1, -17.4, -78.2], "LAK": [-24.1, -24.5, -78.8], "HSE06": [-15.1, -15.3, -72.7]}}, {"nucleus": "¹⁷O of atom 80", "neighbours_(and_how_many_O_each_metal_has)": "Ga at 1.82 Å (3 O), Zn at 1.94 Å (4 O), Zn at 2.02 Å (4 O)", "from_the_defect_Å": 5.92, "in_the_perfect_film": "Ga at 1.82 Å (4 O), Zn at 1.97 Å (4 O), Zn at 2.05 Å (4 O)", "moved_from_there_Å": 0.54, "spin_in_s,_p_and_d": {"r²SCAN": "0.005 0.086 0.000", "LAK": "0.006 0.091 0.000", "HSE06": "0.006 0.084 0.000"}, "isotropic_coupling_MHz": {"r²SCAN": -46.6, "LAK": -49.3, "HSE06": -44.8}, "principal_values_MHz": {"r²SCAN": [-29.3, -29.7, -81.0], "LAK": [-32.3, -32.8, -82.8], "HSE06": [-27.5, -28.0, -78.9]}}, {"nucleus": "⁶⁷Zn of atom 44", "neighbours": "O at 1.89, 1.91, 1.99 and 2.05 Å; nearest metal Zn at 2.85 Å", "from_the_defect_Å": 6.27, "in_the_perfect_film": "O at 1.88, 1.91, 1.97 and 2.06 Å; nearest metal Zn at 2.82 Å", "moved_from_there_Å": 0.15, "spin_in_s,_p_and_d": {"r²SCAN": "0.003 0.003 0.002", "LAK": "0.003 0.003 0.002", "HSE06": "0.003 0.003 0.001"}, "isotropic_coupling_MHz": {"r²SCAN": 14.1, "LAK": 13.3, "HSE06": 12.7}, "principal_values_MHz": {"r²SCAN": [13.1, 13.5, 15.7], "LAK": [12.3, 12.7, 14.9], "HSE06": [11.8, 12.1, 14.1]}}, {"nucleus": "⁶⁹Ga of atom 9", "neighbours": "O at 1.80, 1.83, 1.84 and 1.89 Å; nearest metal Zn at 2.69 Å", "from_the_defect_Å": 7.51, "in_the_perfect_film": "O at 1.79, 1.83, 1.84 and 1.88 Å; nearest metal Zn at 2.70 Å", "moved_from_there_Å": 0.05, "spin_in_s,_p_and_d": {"r²SCAN": "0.003 0.003 0.000", "LAK": "0.003 0.003 0.000", "HSE06": "0.002 0.003 0.000"}, "isotropic_coupling_MHz": {"r²SCAN": 53.5, "LAK": 48.1, "HSE06": 45.3}, "principal_values_MHz": {"r²SCAN": [51.5, 51.7, 57.4], "LAK": [46.0, 46.1, 52.3], "HSE06": [43.3, 43.4, 49.3]}}], "ESR_pattern's_standard_deviation_mT": {"whole": {"r²SCAN": 67.0, "LAK": 71.7, "HSE06": 73.9}, "without_the_nucleus_that_adds_most": {"r²SCAN": 2.2, "LAK": 2.0, "HSE06": 1.8}}, "run_times": ["r²SCAN single point with spin, and hyperfine couplings, in VASP (150 atoms): 1,267 s on 16 vCPUs (AMD EPYC).", "LAK single point with spin, and hyperfine couplings, in VASP (150 atoms): 1,474 s on 16 vCPUs (AMD EPYC).", "HSE06 single point with spin, and hyperfine couplings, in VASP (150 atoms): 2,248 s on 32 vCPUs (Intel Xeon)."]}